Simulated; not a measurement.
{"formula": "BaLa2In2O7", "space_group": "P4_2/mnm", "property": "point defect", "of": {"defect": "Mg on La's site"}, "method": {"name": "HSE06 supercell at one k-point, with the atoms held where r²SCAN left them after a search in PBEsol, and corrected for its size", "program": "VASP 6.6.1, with our DFT code for the band gap and the permittivities, and pydefect 0.10.1 for the correction", "known_error": "Only two deep acceptors' levels were checked, which were 0.06 and 0.13 eV deeper than measured; it binds localised holes less deeply than our study in r²SCAN, by up to 2 eV in the widest gaps."}, "notes": ["Charges from +1 to −1 were calculated, in a supercell of 96 atoms whose images lie 8.4 Å apart. There, at one mean-value k-point, away from Γ, VASP relaxed eleven defect structures with PBEsol, and then, with r²SCAN, the best at each charge that the defect held. A relaxation stops, often at its first step in the second functional, once it is predicted to gain under 4 meV more in the first or 8 meV in the second, and that gain is counted. One that runs out of steps may have up to 50 meV left. The size correction (after Kumagai and Oba) uses a static permittivity of 22.", "This Mg has no valence electron left to give once the defect's charge is −1, so at +1 the further holes are on the host's atoms. Only the nearest neighbours are listed, so longer bonds may be left out.", "The remaining notes are on the crystal's structure and ground state.", "The gap in r²SCAN is typically 20 to 30% too narrow, by our tests."], "caution": "Some of these results are doubtful; see the notes after them.", "values": {"host_band_gap_eV": 4.08, "stable_charges": [1, 0, -1], "further_charges_may_be_stable": true, "transition_levels": [{"charges": "+1/0", "above_valence_band_eV": 0.11, "below_conduction_band_eV": 3.97}, {"charges": "0/-1", "above_valence_band_eV": 0.4, "below_conduction_band_eV": 3.68}]}, "structure": {"cell": {"a": 5.942, "c": 20.798}, "sites": [["Ba", "4f", 0.2421, 0.2421, 0], ["La", "8j", 0.2257, 0.2257, 0.1846], ["In", "8j", 0.2424, 0.2424, 0.3989], ["O", "4e", 0, 0, 0.0914], ["O", "4e", 0, 0, 0.3679], ["O", "4g", 0.2969, 0.7031, 0], ["O", "8h", 0, 0.5, 0.1131], ["O", "8j", 0.3136, 0.3136, 0.29]], "relaxed_in": "r²SCAN", "starting_structure": "a measured one from the Crystallography Open Database"}, "ground_state": {"method": "r²SCAN", "program": "our DFT code", "energy_above_hull_meV_per_atom": 0, "magnetic_order": "none"}, "notes_on_the_results": {"notes": ["VASP then ran HSE06 on three of the defect's structures and on the perfect cell, with the atoms held. Those are the states that were stable in r²SCAN or might become so, and the hybrid hasn't tested any other charge. The valence-band top is the perfect cell's highest level, moved by r²SCAN's step from its k-point to the true top, and the gap of 4.1 eV is HSE06's by our DFT code.", "As the Fermi level rises through the gap, the defect's charge goes from +1 to 0, then −1. (+1/0) lies 0.11 eV above the valence-band top and 3.97 eV below the conduction-band bottom. (0/−1) lies 0.40 eV above the valence-band top and 3.68 eV below the conduction-band bottom.", "Counting from the valence-band top, the study from r²SCAN's energies, in the same gap, has (0/−1) at 0.65 eV. That study's energy at a charge of 0 isn't plain r²SCAN's, whose self-interaction tends to spread a carrier. The trapped hole's energy is taken from its orbital, as calculated in the same structure without that carrier.", "At a charge of −1, it has 4 O at 2.01 to 2.08 Å, where La had 7 O at 2.31 to 2.71 Å (of which 3 O are now 3.39 to 3.75 Å away), and lies 0.7 Å off the site. At a charge of 0, with one unpaired electron and 82% of the atoms' spin on one O, it has 4 O at 2.01 to 2.03 Å, where La had 7 O at 2.31 to 2.71 Å (of which 3 O are now 3.22 to 3.71 Å away), and lies 0.7 Å off the site. At a charge of +1, it has 6 O at 2.14 to 2.35 Å, where La had 7 O at 2.31 to 2.71 Å (of which 1 O is now 3.60 Å away), and lies 0.6 Å off the site, and one O atom has moved 1.3 Å towards the defect's site, and two O have formed a bond of 1.52 Å.", "At a charge of +1, HSE06 leaves a force of 0.9 eV/Å, net of any in the perfect cell, on an atom, so that state might gain up to some tenths of an eV by relaxing. With self-interaction taken out, the study in r²SCAN traps a hole 0.65 eV from the valence-band top, at a charge of 0. Methods can differ by half an eV or more on such a carrier, even on one structure.", "No starting structure put a second hole into the first one's distortion, so a state with two may lie lower than any here, which would deepen its level or add one.", "The level (+1/0) lies so near the valence-band top that the charge +1 may not be stable. In the study in r²SCAN, the last hole at a charge of +1 is bound hardly more deeply, if at all, than one that traps itself in the perfect crystal, which gains 0.32 eV with its self-interaction avoided. So it may belong or pass to the host, and that charge may not be stable. HSE06 often makes so wide a gap too narrow, by a few tenths of an eV or, in the widest, by over 2 eV, so levels may lie further from one edge or both than is given, and one just inside the true gap may be missed."]}, "run_times": {"this_property": ["Our DFT code, r²SCAN single point (48 atoms, 16 k-points): 24 s on 4 vCPUs (AMD EPYC).", "Our DFT code, HSE06 single point with band energies (48 atoms, 16 k-points, bands at 1 k-point): 5.1 min on 32 vCPUs (AMD EPYC).", "Our DFT code, r²SCAN single point with band energies (48 atoms, 36 k-points, bands at 4 k-points): 16 s on 16 vCPUs (AMD EPYC).", "Our DFT code, r²SCAN DFPT Γ-point phonons, permittivity and Born charges with their ground state (48 atoms, 16 k-points, further k-points of its own for the field's response): 3.8 min on 16 vCPUs (AMD EPYC).", "pydefect, finite-size charge corrections, 20 runs: 2 to 6 s each on 4 vCPUs, summing to 58 s.", "Its runs, timed or not, include those on the perfect crystal, and the semilocal search for the defect's structures."]}}